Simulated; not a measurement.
{"formula": "BaTb2PdO5", "space_group": "P4/mbm", "property": "elastic stiffness", "method": {"name": "r²SCAN, from the stresses under strains of about 1% with the atoms relaxed, at 0 K", "program": "our DFT code", "known_error": "In our tests of r²SCAN on semiconductors and insulators without moments, the bulk modulus was typically 6% from the measured one (167 crystals), and the shear modulus 4%, mostly too high (57)."}, "notes": ["The constants are the independent ones, in Voigt's notation, with x along a and y in the plane of a and b.", "The first three moduli are a polycrystal's, as Hill's means of Reuss's and Voigt's bounds, and they give the sound speeds and the Debye temperature. The hydrostatic bulk modulus is a single crystal's, in the limit of zero pressure. The minimum conductivity is Cahill's estimate of what vibrations alone would carry in the same solid fully disordered, at high temperature, and isn't the crystal's.", "An elastically stable crystal can still have unstable vibrations.", "With 4f held in the core, any softening from those electrons' order or their response to a strain is left out. In our tests on 19 such crystals of trivalent lanthanides, eight of them elements, the bulk modulus was typically 4% from the measured one.", "The remaining notes are on the crystal's structure and ground state.", "Tb is calculated as trivalent, with its 4f electrons held in the core, so their moment and levels are left out. Its PAW file is pslibrary's, regenerated with an added f projector that was set by agreement with VASP.", "Tb's filled 4f level can really lie above the anions' bands, and narrow the gap greatly.", "The gap in r²SCAN is usually too narrow, unless a real 4f level lies inside it."], "values": {"bulk_modulus_GPa": 148, "shear_modulus_GPa": 70.1, "young_modulus_GPa": 182, "poisson_ratio": 0.3, "elastically_stable": true, "elastic_constants_GPa": {"C11": 222, "C12": 121, "C13": 88.7, "C33": 295, "C44": 64.9, "C66": 83.1}, "density_g_per_cm3": 8.48, "hydrostatic_bulk_modulus_GPa": 148, "bulk_modulus_bounds_GPa": [148, 148], "shear_modulus_bounds_GPa": [68.3, 71.9], "universal_anisotropy_index": 0.27, "bulk_over_shear_modulus": 2.11, "young_moduli_along_x_y_z_GPa": [149, 149, 249], "linear_compressibilities_along_x_y_z_per_TPa": [2.41, 2.41, 1.94], "longitudinal_sound_speed_km_per_s": 5.34, "transverse_sound_speed_km_per_s": 2.88, "mean_sound_speed_km_per_s": 3.21, "debye_temperature_K": 397, "minimum_lattice_thermal_conductivity_W_per_m_K": 1.1}, "structure": {"cell": {"a": 6.547, "c": 5.864}, "sites": [["Ba", "2a", 0, 0, 0], ["Tb", "4h", 0.1729, 0.6729, 0.5], ["Pd", "2d", 0, 0.5, 0], ["O", "2b", 0, 0, 0.5], ["O", "8k", 0.3592, 0.8592, 0.2577]], "relaxed_in": "r²SCAN", "starting_structure": "a measured one from the Crystallography Open Database"}, "ground_state": {"method": "r²SCAN", "program": "our DFT code", "energy_above_hull_meV_per_atom": 0, "magnetic_order_without_4f_moments": "none"}, "run_times": {"this_property": ["Our DFT code, r²SCAN relaxation in a fixed cell for the elastic constants, 5 runs (18 atoms, 5×5×5 k-mesh): from 12 s (1 step) to 22 s (4 steps) on 16 vCPUs (AMD EPYC), summing to 89 s."]}}